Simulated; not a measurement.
{"formula": "SrS3", "space_group": "Aea2", "property": "point defect", "of": {"defect": "P on S's site", "site": ["S", "4a", 0, 0, 0.4635]}, "method": {"name": "r²SCAN+rVV10 supercell at one k-point, searched from several starting structures in PBEsol, corrected for its size, and set against HSE06's band edges", "program": "VASP 6.6.1, with our DFT code for the band edges and the permittivity, and pydefect 0.10.1 for the correction", "known_error": "Twenty-four acceptors' levels were 0.26 eV from measured ones on average, and mostly too deep; formation energies were 0.5 eV off for Schottky and Frenkel pairs, nearly all in halides, and a like calculation of neutral oxygen vacancies was 0.8 eV off."}, "notes": ["The remaining notes are on the crystal's structure and ground state.", "A real form can lie above another if it is made at high pressure or temperature. DFT can also misrank two forms, as r²SCAN puts rutile above anatase, and hcp Co above bcc.", "The gap in r²SCAN+rVV10 is typically 20 to 30% too narrow, by our tests."], "caution": "Some of these results are doubtful; see the notes after them.", "values": {"host_band_gap_eV": 2.02, "stable_charges": [1, 0, -1], "transition_levels": [{"charges": "+1/0", "above_valence_band_eV": 0.14, "below_conduction_band_eV": 1.89}, {"charges": "0/-1", "above_valence_band_eV": 0.99, "below_conduction_band_eV": 1.03}], "formation_energy_with_fermi_level_at_valence_band_top_eV": {"+1": 1.7, "0": 1.84, "-1": 2.83}, "formation_energy_with_fermi_level_in_mid_gap_eV": 1.81, "growth_for_these_energies": {"favours_the_defect": "most", "chemical_potentials_from_elements_at_0_K_eV": {"P": -1.85, "S": 0.0}, "in_equilibrium_with": ["the phases into which the crystal would decompose, in its place", "elemental S", "solid SrS from the Materials Project", "solid Sr₃P₂S₈ (structure by analogy)"]}, "unpaired_electrons": {"+1": 0, "0": 1, "-1": 0}, "capture_of_a_carrier": {"charge_before": 0, "captures": "electron", "zero_phonon_line_eV": 1.03, "relaxation_energy_eV": 0.46, "mean_phonon_energy_meV": 28, "huang_rhys_factor": 16.3, "classical_barrier_to_nonradiative_capture_eV": 0.18, "emission_peak_if_radiative_eV": 0.58, "emission_width_at_300_K_eV": 0.38}}, "structure": {"cell": {"a": 6.825, "b": 8.121, "c": 7.088}, "sites": [["Sr", "4a", 0, 0, 0], ["S", "4a", 0, 0, 0.4635], ["S", "8b", 0.1394, 0.1673, 0.6405]], "relaxed_in": "r²SCAN+rVV10", "starting_structure": "a calculated one from the Materials Project"}, "ground_state": {"method": "r²SCAN+rVV10", "program": "our DFT code", "energy_above_hull_meV_per_atom": 22, "magnetic_order": "none"}, "notes_on_the_results": {"notes": ["Charges from +1 to −1 were calculated, in a supercell of 48 atoms whose images lie 10.6 Å apart. There, at one mean-value k-point, away from Γ, VASP relaxed ten defect structures with PBEsol, and then, with r²SCAN+rVV10, the best at each charge that the defect held. A relaxation stops, often at its first step in the second functional, once it is predicted to gain under 4 meV more in the first or 8 meV in the second, and that gain is counted. One that runs out of steps may have up to 50 meV left. The size correction (after Kumagai and Oba) uses a static permittivity of 8.0 to 15.8 by axis. Of two sites it is on the one that is lowest at a charge of −1, by 1.40 eV in PBEsol. Its other charges were started only there, and on another site its levels may differ.", "Aligned by the mean electrostatic potential, HSE06's valence-band top lies 0.41 eV below r²SCAN+rVV10's, and its conduction-band bottom 0.34 eV above r²SCAN+rVV10's, whose gap is 1.27 eV with the supercell's settings. Unless it is said below, a deep level stays put while those edges move, so its depth changes by that edge's shift.", "At a charge of −1, it has 2 S at 2.13 Å, where S had 2 S at 2.08 Å. At a charge of 0, with one unpaired electron and 51% of the atoms' spin on one P, it has 2 S at 2.08 Å, where S had 2 S at 2.08 Å. At a charge of +1, it has 2 S at 2.05 Å, where S had 2 S at 2.08 Å.", "These energies put the crystal 22 meV per atom above its competing phases of other formulas, which is within the functional's error, so it is taken as level with them, which narrows the chemical potentials' range or fixes them.", "At a charge of 0 the defect can capture an electron from the conduction-band bottom, which frees 1.03 eV. The atoms then move, by 5.5 amu^½ Å in mass-weighted distance, and give 0.46 eV to phonons, so the emission peaks at 0.58 eV. Of that relaxation, 0.18 eV is the correction for the cell's size, mostly for the ions' polarisation beyond it. The motion and its forces are only those within the cell. By the forces that set off that motion, the phonons' mean energy is 28 meV, and so the Huang–Rhys factor is 16. That makes the band 0.27 eV wide at half its height in the cold, and 0.38 eV at 300 K. The two states' parabolas cross 0.18 eV up, which is the classical barrier to capture without light. Any error in HSE06's gap passes into these energies. Stiff modes rule the phonons' mean energy, so the Huang–Rhys factor is a lower bound. The electron is taken from its band's edge, though by this method it first traps itself in this crystal, by at least 0.64 eV, which would lower the zero-phonon line by as much. In our tests in GaN, this method's emission peaks were 0.15 to 0.9 eV too low.", "The level (+1/0) lies inside r²SCAN's own valence band, and would leave the gap if it moved with that edge to HSE06's. Only the nearest neighbours are listed, so longer bonds may be left out.", "The remaining notes are on the crystal's structure and ground state.", "Another structure of this formula, one built by analogy with a form of BaS₃, in space group P-42_1m, lies 10 meV per atom below the crystal."]}, "run_times": {"this_property": ["Our DFT code, r²SCAN single point, 2 runs (8 atoms): 5 s (60 k-points) and 8 s (192 k-points) on 4 vCPUs.", "Our DFT code, r²SCAN single point with band energies (8 atoms, 60 k-points, bands at 79 k-points): 7 s on 16 vCPUs (Intel Xeon).", "Our DFT code, r²SCAN single point with band energies (8 atoms, 60 k-points, bands at 15 k-points): 7 s on 4 vCPUs (AMD EPYC 9R45).", "Our DFT code, HSE06 single point with band energies (8 atoms, 108 k-points, bands at 2 k-points): 58 s on 16 vCPUs (AMD EPYC).", "Our DFT code, r²SCAN single point with band energies (8 atoms, 108 k-points, bands at 4 k-points): 9 s on 4 vCPUs (AMD EPYC).", "Our DFT code, r²SCAN DFPT Γ-point phonons, permittivity and Born charges with their ground state (8 atoms, 128 k-points, further k-points of its own for the field's response): 31 s on 16 vCPUs (AMD EPYC).", "Our DFT code, r²SCAN DFPT Γ-point phonons with their ground state (8 atoms, 500 k-points): 40 s on 16 vCPUs (AMD EPYC).", "pydefect, finite-size charge corrections, 11 runs: 2 to 3 s each on 4 vCPUs, summing to 25 s.", "Its runs, timed or not, include those on the perfect crystal, and any on an element, but not those behind its hull of competing phases."]}}